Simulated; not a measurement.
{"material": "amorphous Al₀.₅Si₀.₅O₁.₀₇N₀.₄₆ on Ga₂AsP", "family": "amorphous insulators on silicon, germanium and other cubic channels", "design": {"channel": "Ga2AsP", "host": "Si", "guest": "Al", "share": 0.5, "nitrogen": 0.3}, "what": "one cell of amorphous Al₀.₅Si₀.₅O₁.₀₇N₀.₄₆", "formula": "Al25N23O53Si25", "method": "Quenched from the melt with the learned potential PET-MAD, which also gave the vibrations, and relaxed with its cell in r²SCAN (our DFT code). The gap with vibrations is from one snapshot, so its difference from the gap at rest is noisy. A gap is at Γ. It passes over one filled level for every 20 anions, and up to as many empty ones that are spread over fewer than ten atoms. The optical permittivity is from r²SCAN in VASP.", "check_against_measurements": {"summary": "This method failed its check, against internal photoemission from one group on 12 channels and photoemission from seven groups on silicon. Between channels, a change in the insulator's conduction edge over the channel's valence edge was 0.68 eV off (root mean square), where 0.5 was allowed and predicting no change gives 0.70. A change of insulator was 0.69 eV off for electrons, against 0.64, and 0.87 for holes, against 0.92. Without silica, both were about twice as far off as predicting no change. Against internal photoemission, the conduction edges of insulators other than silica lay 0.5 eV too low on silicon, on average, and 0.5 eV too high on germanium. Barriers for holes were 0.7 eV too high on average, and Al₂O₃'s and HfO₂'s on silicon 0.9 to 2.3 eV too high. Nine of the alloy channels weren't compared, SiGe among them. The channel's gap, which the barrier for electrons subtracts, is unchecked, as are the density, the permittivity and the bonds.", "properties": {}}, "caveats": ["By our own rule, a cell is partly crystallised if its cations' strongest Bragg peak is over half a perfect crystal's. Glassy ones have 0.15 to 0.4 of it, and some lie between.", "The hybrid's gaps of these glasses can miss those of real films by about 2 eV either way. Silica's is 9.9 eV against a measured 8.9 (Afanas'ev and Stesmans, 2000)."], "quench_ps": 13.8, "partly_crystallised": false, "density_g_cm3": 2.49, "optical_permittivity_zz": 2.703, "gap_ev": {"r2scan": 3.994, "hse06": 4.92, "dielectric_dependent_pbe0": 6.761, "dielectric_dependent_pbe0_with_vibrations": 6.432}, "cations": {"Al": {"anions_around": 4.32, "median_bond_angstrom": 1.837}, "Si": {"anions_around": 3.96, "median_bond_angstrom": 1.679}}, "largest_force_left_ev_angstrom": 0.046, "structure_from_learned_potential": {"lattice_angstrom": [[11.946, 0.0, 0.0], [0.0, 11.946, 0.0], [0.0, 0.0, 11.946]], "sites_fractional": [["Si", 0.6903, 0.3911, 0.3086], ["O", 0.7631, 0.3737, 0.7592], ["N", 0.0344, 0.1223, 0.8923], ["O", 0.0433, 0.9085, 0.7907], ["N", 0.6378, 0.4924, 0.3841], ["O", 0.5183, 0.5211, 0.0042], ["O", 0.1312, 0.3115, 0.815], ["Si", 0.1788, 0.9925, 0.5421], ["N", 0.7968, 0.9664, 0.778], ["O", 0.9368, 0.336, 0.9336], ["O", 0.4127, 0.4375, 0.1773], ["N", 0.65, 0.1756, 0.8085], ["N", 0.5522, 0.396, 0.8131], ["N", 0.3954, 0.967, 0.0359], ["Al", 0.4012, 0.724, 0.5366], ["O", 0.4575, 0.2582, 0.6627], ["Si", 0.4298, 0.9557, 0.5696], ["Al", 0.5087, 0.1459, 0.7414], ["Si", 0.9571, 0.3222, 0.5838], ["Si", 0.0237, 0.4132, 0.0145], ["O", 0.2236, 0.9855, 0.8679], ["Si", 0.5103, 0.9031, 0.9828], ["Si", 0.4631, 0.4379, 0.9141], ["Al", 0.1185, 0.0425, 0.7819], ["Si", 0.7614, 0.8456, 0.7017], ["Si", 0.1037, 0.5404, 0.6152], ["Al", 0.5151, 0.5032, 0.4934], ["O", 0.1165, 0.4817, 0.9447], ["O", 0.0892, 0.1947, 0.2934], ["Al", 0.1411, 0.869, 0.9173], ["Al", 0.9976, 0.2549, 0.8223], ["Al", 0.9151, 0.9863, 0.884], ["O", 0.9443, 0.2449, 0.6916], ["O", 0.4127, 0.4455, 0.4051], ["Si", 0.9206, 0.4851, 0.2431], ["Si", 0.671, 0.3124, 0.8379], ["Al", 0.5939, 0.28, 0.0766], ["N", 0.8945, 0.1087, 0.3555], ["O", 0.2595, 0.3378, 0.2815], ["O", 0.2956, 0.7705, 0.4403], ["Si", 0.0201, 0.1511, 0.408], ["N", 0.3114, 0.9897, 0.4985], ["Al", 0.9516, 0.7293, 0.3003], ["N", 0.8316, 0.3832, 0.2845], ["Si", 0.1917, 0.4281, 0.8388], ["O", 0.4473, 0.8064, 0.8879], ["Al", 0.3291, 0.0567, 0.9397], ["N", 0.2585, 0.1872, 0.9901], ["O", 0.6375, 0.7761, 0.321], ["N", 0.4996, 0.0153, 0.672], ["Si", 0.4943, 0.3846, 0.6803], ["Al", 0.0042, 0.8218, 0.6644], ["O", 0.0088, 0.4449, 0.6136], ["Al", 0.3577, 0.6692, 0.1975], ["Al", 0.7358, 0.3837, 0.6196], ["N", 0.5805, 0.9712, 0.8832], ["O", 0.9424, 0.9255, 0.5727], ["O", 0.0891, 0.3026, 0.0812], ["O", 0.8361, 0.3461, 0.5294], ["Si", 0.0414, 0.8716, 0.1159], ["O", 0.5994, 0.4047, 0.5871], ["O", 0.2903, 0.6712, 0.6194], ["Al", 0.7488, 0.0907, 0.0956], ["Si", 0.8474, 0.8851, 0.4914], ["O", 0.4064, 0.1574, 0.8548], ["O", 0.2601, 0.9812, 0.2649], ["O", 0.1648, 0.5445, 0.4886], ["O", 0.0297, 0.2543, 0.4916], ["Al", 0.3471, 0.8954, 0.3695], ["Al", 0.6067, 0.8077, 0.4663], ["O", 0.9918, 0.7596, 0.1634], ["O", 0.0645, 0.6744, 0.617], ["O", 0.9962, 0.9019, 0.9896], ["O", 0.3745, 0.6081, 0.8295], ["O", 0.643, 0.7951, 0.7405], ["Si", 0.5228, 0.5056, 0.1406], ["O", 0.2214, 0.7558, 0.8793], ["O", 0.7982, 0.9909, 0.1882], ["Al", 0.3119, 0.9059, 0.1435], ["O", 0.8732, 0.7673, 0.7075], ["Si", 0.6984, 0.043, 0.8521], ["N", 0.8834, 0.8594, 0.3595], ["O", 0.4928, 0.9063, 0.4495], ["Si", 0.1214, 0.1732, 0.0094], ["O", 0.8292, 0.2142, 0.1339], ["O", 0.6732, 0.2562, 0.3233], ["O", 0.102, 0.0432, 0.432], ["Si", 0.3554, 0.2626, 0.93], ["N", 0.0574, 0.4635, 0.2875], ["Si", 0.3397, 0.4453, 0.2944], ["O", 0.4323, 0.8286, 0.6371], ["N", 0.3274, 0.3959, 0.8833], ["Al", 0.8146, 0.2291, 0.2866], ["N", 0.5283, 0.666, 0.4799], ["O", 0.1155, 0.0837, 0.1055], ["Al", 0.5259, 0.8811, 0.7576], ["O", 0.6224, 0.4055, 0.1658], ["O", 0.1371, 0.8623, 0.5744], ["N", 0.3944, 0.8166, 0.2375], ["O", 0.4698, 0.3114, 0.9985], ["N", 0.1947, 0.5112, 0.7237], ["O", 0.5857, 0.8435, 0.0771], ["O", 0.1502, 0.0722, 0.6469], ["O", 0.1746, 0.866, 0.0797], ["Al", 0.545, 0.7878, 0.2023], ["Al", 0.5969, 0.6299, 0.3424], ["N", 0.7269, 0.8585, 0.5504], ["Si", 0.8895, 0.981, 0.2845], ["Al", 0.1391, 0.0586, 0.2465], ["O", 0.6153, 0.1433, 0.0993], ["Al", 0.1244, 0.3319, 0.24], ["O", 0.344, 0.6817, 0.0479], ["N", 0.267, 0.5718, 0.2802], ["N", 0.9219, 0.4602, 0.0978], ["Si", 0.142, 0.5646, 0.3481], ["O", 0.0188, 0.9611, 0.2239], ["O", 0.7034, 0.3293, 0.9751], ["Si", 0.3255, 0.5694, 0.7031], ["N", 0.5201, 0.6288, 0.2057], ["Si", 0.3441, 0.7134, 0.9168], ["Al", 0.8333, 0.339, 0.0513], ["O", 0.7947, 0.0593, 0.9593], ["N", 0.4222, 0.4952, 0.6364], ["Al", 0.1736, 0.7272, 0.5156], ["O", 0.0822, 0.6909, 0.3725], ["O", 0.8775, 0.6063, 0.2863]]}, "structure_after_r2scan": {"lattice_angstrom": [[12.047, 0.139, -0.348], [0.139, 11.899, -0.161], [-0.348, -0.161, 11.86]], "sites_fractional": [["Si", 0.6932, 0.3935, 0.3104], ["O", 0.7486, 0.3643, 0.765], ["N", 0.0344, 0.1247, 0.8896], ["O", 0.0463, 0.9096, 0.7882], ["N", 0.6449, 0.491, 0.3954], ["O", 0.5127, 0.5175, 0.0028], ["O", 0.1231, 0.3156, 0.808], ["Si", 0.1803, 0.9952, 0.5465], ["N", 0.7942, 0.9677, 0.7762], ["O", 0.9315, 0.337, 0.928], ["O", 0.3979, 0.4435, 0.1658], ["N", 0.6385, 0.1732, 0.8162], ["N", 0.5379, 0.3957, 0.8123], ["N", 0.4003, 0.9662, 0.0394], ["Al", 0.4008, 0.7173, 0.5415], ["O", 0.447, 0.2509, 0.6555], ["Si", 0.4301, 0.9504, 0.5781], ["Al", 0.4981, 0.1455, 0.7451], ["Si", 0.95, 0.3314, 0.5803], ["Si", 0.0189, 0.4162, 0.011], ["O", 0.2243, 0.9841, 0.8732], ["Si", 0.5165, 0.9013, 0.9911], ["Si", 0.4461, 0.4694, 0.8914], ["Al", 0.1189, 0.043, 0.7839], ["Si", 0.7656, 0.8464, 0.6961], ["Si", 0.099, 0.5447, 0.6114], ["Al", 0.5194, 0.4983, 0.4902], ["O", 0.1084, 0.4838, 0.9435], ["O", 0.0905, 0.1989, 0.2956], ["Al", 0.1461, 0.8674, 0.9156], ["Al", 0.9937, 0.2571, 0.8178], ["Al", 0.9178, 0.9918, 0.8812], ["O", 0.9373, 0.2512, 0.6841], ["O", 0.4215, 0.4383, 0.3946], ["Si", 0.9195, 0.4889, 0.2396], ["Si", 0.6579, 0.3118, 0.8436], ["Al", 0.5955, 0.2735, 0.0809], ["N", 0.9001, 0.1122, 0.3517], ["O", 0.2603, 0.3353, 0.2744], ["O", 0.2947, 0.7679, 0.4425], ["Si", 0.0239, 0.1577, 0.4072], ["N", 0.3103, 0.9868, 0.5072], ["Al", 0.9553, 0.7333, 0.2937], ["N", 0.8306, 0.3905, 0.2784], ["Si", 0.185, 0.4298, 0.8397], ["O", 0.4544, 0.7987, 0.8926], ["Al", 0.3314, 0.0602, 0.9428], ["N", 0.2583, 0.1925, 0.9887], ["O", 0.6349, 0.7687, 0.3305], ["N", 0.5049, 0.0101, 0.6815], ["Si", 0.4849, 0.3768, 0.6732], ["Al", 0.0055, 0.8246, 0.6606], ["O", 0.0022, 0.4545, 0.6106], ["Al", 0.3547, 0.6651, 0.2011], ["Al", 0.7275, 0.3729, 0.6228], ["N", 0.5915, 0.96, 0.8945], ["O", 0.9395, 0.9313, 0.5726], ["O", 0.0882, 0.3052, 0.0788], ["O", 0.8256, 0.356, 0.529], ["Si", 0.0472, 0.872, 0.1133], ["O", 0.5898, 0.3942, 0.5872], ["O", 0.2893, 0.6738, 0.6237], ["Al", 0.7631, 0.0916, 0.092], ["Si", 0.8462, 0.8878, 0.4857], ["O", 0.3994, 0.1572, 0.854], ["O", 0.266, 0.9848, 0.2684], ["O", 0.1637, 0.5405, 0.4905], ["O", 0.0248, 0.2653, 0.4895], ["Al", 0.3454, 0.8926, 0.3748], ["Al", 0.6034, 0.8028, 0.4733], ["O", 0.9996, 0.7616, 0.1598], ["O", 0.0648, 0.6807, 0.6113], ["O", 0.9997, 0.9035, 0.9854], ["O", 0.3846, 0.5955, 0.8331], ["O", 0.6511, 0.7925, 0.7304], ["Si", 0.5127, 0.5, 0.1384], ["O", 0.2298, 0.7546, 0.8719], ["O", 0.8151, 0.9845, 0.1743], ["Al", 0.3174, 0.9095, 0.1457], ["O", 0.8793, 0.7695, 0.7027], ["Si", 0.6965, 0.0419, 0.8536], ["N", 0.8885, 0.8641, 0.3558], ["O", 0.4892, 0.902, 0.4581], ["Si", 0.1251, 0.1754, 0.0087], ["O", 0.8417, 0.2155, 0.1317], ["O", 0.6847, 0.258, 0.3236], ["O", 0.1065, 0.0494, 0.4338], ["Si", 0.3578, 0.2669, 0.9376], ["N", 0.0569, 0.4642, 0.2869], ["Si", 0.3377, 0.4432, 0.2868], ["O", 0.4346, 0.8237, 0.644], ["N", 0.3218, 0.3982, 0.8862], ["Al", 0.8216, 0.2346, 0.2828], ["N", 0.5271, 0.6614, 0.485], ["O", 0.1237, 0.0871, 0.1052], ["Al", 0.5345, 0.8755, 0.7634], ["O", 0.6123, 0.4025, 0.1734], ["O", 0.1358, 0.8669, 0.5726], ["N", 0.3929, 0.8131, 0.2421], ["O", 0.4685, 0.294, 0.0136], ["N", 0.191, 0.5154, 0.7254], ["O", 0.5854, 0.8353, 0.089], ["O", 0.1511, 0.076, 0.652], ["O", 0.1792, 0.8639, 0.0787], ["Al", 0.5407, 0.78, 0.2087], ["Al", 0.5966, 0.6245, 0.3491], ["N", 0.7311, 0.8583, 0.5445], ["Si", 0.9001, 0.983, 0.2809], ["Al", 0.1446, 0.0633, 0.2481], ["O", 0.6306, 0.1382, 0.104], ["Al", 0.123, 0.3323, 0.2376], ["O", 0.3459, 0.6774, 0.0479], ["N", 0.2638, 0.5714, 0.282], ["N", 0.9202, 0.4628, 0.0944], ["Si", 0.1428, 0.5636, 0.3489], ["O", 0.0294, 0.9631, 0.2245], ["O", 0.6983, 0.3305, 0.9813], ["Si", 0.3188, 0.5634, 0.6966], ["N", 0.5153, 0.6224, 0.2108], ["Si", 0.3511, 0.7141, 0.9201], ["Al", 0.8345, 0.3398, 0.049], ["O", 0.8023, 0.0667, 0.9546], ["N", 0.4122, 0.4895, 0.6293], ["Al", 0.1737, 0.7317, 0.5145], ["O", 0.0847, 0.6928, 0.3739], ["O", 0.8794, 0.6132, 0.28]]}, "run_times": ["r²SCAN and HSE06 on the channel's crystal in our DFT code (8 atoms): 49 s on 16 vCPUs (AMD EPYC).", "melt, quench and vibrations of the glass with PET-MAD, 6 runs (126 atoms): 1,967 to 2,327 s each on 4 vCPUs (Intel Xeon).", "r²SCAN relaxation of the glass in our DFT code, 6 runs (126 atoms): 115 to 253 s each on 16 vCPUs (AMD EPYC, Intel Xeon).", "levels of the glass in our DFT code, once with HSE06 and twice with dielectric-dependent PBE0, 6 runs (126 atoms): 173 to 290 s each on 16 vCPUs (AMD EPYC, Intel Xeon).", "melt and quench of the insulator on the channel with PET-MAD, 10 runs (250 atoms): 759 to 1,618 s each on 16 vCPUs (AMD EPYC, Intel Xeon).", "r²SCAN relaxation of the stack in our DFT code, 10 runs (250 atoms): 157 to 371 s each on 16 vCPUs (AMD EPYC, Intel Xeon)."]}